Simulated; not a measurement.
{"formula": "Y8P3Te4S", "space_group": "R-3m", "property": "plasma frequency and Fermi velocity", "method": {"name": "r²SCAN+rVV10", "program": "The DFT code and BoltzTraP2 26.3.1", "known_error": "In our tests on 28 metals, its plasma frequencies missed the measured ones by 13% in the median and were mostly too high, most of all in the magnets Fe and FeSn, at 1.7 and 2.6 times the measured."}, "notes": ["BoltzTraP2 interpolated the bands from 8672 irreducible k-points. The sums over the Fermi surface are at 300 K, without spin–orbit coupling. The plasma frequency is Drude's, unscreened. All electrons are taken to have one mean free path λ, which isn't calculated. Correlations that make electrons heavier are left out."], "structure": {"cell": {"a": 8.191, "c": 21.029}, "sites": [["Y", "6c", 0, 0, 0.2366], ["Y", "18h", 0.1647, 0.8353, 0.097], ["P", "9d", 0.5, 0, 0.5], ["Te", "3a", 0, 0, 0], ["Te", "9e", 0.5, 0, 0], ["S", "3b", 0, 0, 0.5]], "relaxed_in": "r²SCAN+rVV10", "starting_structure": "a calculated one from the Alexandria database"}, "values": {"plasma_frequency_eV": 3.22, "rms_fermi_velocity_1e5_m_per_s": 5.3, "resistivity_times_mean_free_path_1e-16_ohm_m2": 27.2, "lowest_plasma_frequency_eV": 2.16, "highest_plasma_frequency_eV": 3.64, "resistivity_times_mean_free_path_along_best_axis_1e-16_ohm_m2": 21.8, "resistivity_times_mean_free_path_along_worst_axis_1e-16_ohm_m2": 53.1}, "ground_state": {"method": "r²SCAN+rVV10", "program": "dft", "energy_above_hull_meV_per_atom": 14, "magnetic_order": "none"}, "notes_on_the_results": {"notes": ["The plasma frequency is 3.64 eV in the ab plane and 2.16 along c, with a root mean square of 3.22. On their own k-mesh, these sums have 0.36 states per eV and atom at the Fermi level.", "The resistivity times λ is 21.8 × 10⁻¹⁶ Ω m² in the ab plane and 53.1 along c, with a harmonic mean of 27.2."]}, "run_times": {"this_property": ["r²SCAN+rVV10 single point with band energies, 20 runs (16 atoms, 5×5×5 k-mesh): from 11 s (bands at 32 k-points) to 2.4 min (bands at 1,445 k-points) on 16 vCPUs (AMD EPYC), summing to 20 min.", "BoltzTraP2, band interpolation and Boltzmann transport, 6 runs (16 atoms, 6 bands): from 4 s (32 irreducible k-points) to 1.8 min (3,009 irreducible k-points) on 4 vCPUs (AMD EPYC), summing to 2.3 min.", "BoltzTraP2, band interpolation and Boltzmann transport (16 atoms, 6 bands, 8,672 irreducible k-points): 5.0 min on 32 vCPUs (AMD EPYC).", "Together these used 8.2 vCPU-hours."]}}